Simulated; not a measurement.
{"formula": "La3Co2In3", "space_group": "C2/m", "property": "Bader charges", "method": {"name": "r²SCAN, with Bader's analysis of the density", "program": "our DFT code", "known_error": "In our tests on over 100 crystals, our DFT code's and VASP's mean charges of an element differed by 0.01 e in the median, and by about 0.3 e at most, in perchlorates, where our DFT code's match a calculation with all the electrons."}, "notes": ["Sites are numbered by element in the order of the structure's list, and are given only where an element's atoms differ by 0.05 e or more.", "A Bader charge is not an oxidation state: in a salt it's usually smaller, and in an alloy it also counts how the atoms share the space.", "Our own script averages the atoms' charges, and gives any maximum of the density on a bond between two like atoms of a non-metal or metalloid to those atoms.", "Electrons between the atoms, as in an electride, count as an atom's unless the density has a maximum there.", "The remaining notes are on the crystal's structure and ground state.", "r²SCAN puts the magnetic metals Cr, Fe and Co too low in energy beside many of their compounds, so one that has been made can seem unstable, most of all where that element is among its competing phases."], "values": {"mean_charges_e": {"La": 1.17, "Co": -0.8, "In": -0.64}, "charges_of_unlike_sites_e": {"La1": 1.28, "La2": 1.11, "In1": -1.06, "In2": -0.42}, "mean_basin_volumes_Å3": {"La": 24.3, "Co": 17.7, "In": 28.9}}, "structure": {"cell": {"a": 16.64, "b": 4.766, "c": 4.961, "beta": 97.6}, "sites": [["La", "2a", 0, 0, 0], ["La", "4i", 0.1693, 0, 0.5674], ["Co", "4i", 0.2082, 0, 0.086], ["In", "2d", 0, 0.5, 0.5], ["In", "4i", 0.3586, 0, 0.9566]], "relaxed_in": "r²SCAN", "starting_structure": "a calculated one from the Open Quantum Materials Database"}, "ground_state": {"method": "r²SCAN", "program": "our DFT code", "energy_above_hull_meV_per_atom": 91, "magnetic_order": "none"}, "run_times": {"this_property": ["Our DFT code, r²SCAN single point with Bader charges (8 atoms, 450 k-points): 17 s on 16 vCPUs (AMD EPYC)."]}}